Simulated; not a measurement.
{"formula": "PbTiO3", "space_group": "P4mm", "property": "relaxed structure and ground state", "method": {"name": "r²SCAN+D4", "program": "dft", "in_general": "The crystal is relaxed with density functional theory in a plane-wave PAW code, using r²SCAN+D4, with spin. That is r²SCAN, a meta-GGA functional, with the D4 correction for dispersion forces. DFT starts from a learned potential's guess (PET-MAD or PET-OMat) where that lies near the starting structure, and from the starting structure too where the guess goes far. A few collinear magnetic orders are tried wherever a moment survives, and the relaxation keeps the starting symmetry unless such an order lowers it. All this is at 0 K, for perfectly ordered crystals, without zero-point energy, spin–orbit coupling or a Hubbard U. D4 adds an attraction between pairs of atoms, whose strength goes by their elements, their numbers of neighbours and their estimated charges, and a term for triples. For many elements the pairs' strength can change abruptly with the number of neighbours, which put steps of up to 40 meV per atom in the energies of their measured crystals as we scaled the cells. Such steps turned up with Be, Na, Mg, K, Ca, Cr, Mn, Fe, Co, Ni, Rb, Sr, Tc, Ru, Pd, In, Sn, Cs, Ba, Eu, Re, Os, Tl and Pb, though seldom with some of them. Smaller ones, of up to about 7 meV per atom, also turned up with some of the other elements, most often Mo and W.", "caveats": ["Spin–orbit coupling, which is left out, may narrow this gap. In our tests on 186 insulators with lead, pooled over methods from PBE and r²SCAN to hybrids and G₀W₀, it took 0.3 eV off the gap in the median, and up to 1.4."]}, "notes": ["The dispersion term of r²SCAN+D4 can change abruptly with an atom's number of neighbours. As we scaled measured crystals' cells, this put steps of up to 13 meV per atom in the energies of some with Pb. We didn't check this crystal or its elements' references for such a step. One could make its cell and energy wrong."], "structure": {"cell": {"a": 3.854, "c": 4.357}, "sites": [["Pb", "1a", 0, 0, 0], ["Ti", "1b", 0.5, 0.5, 0.4564], ["O", "1b", 0.5, 0.5, 0.8575], ["O", "2c", 0.5, 0, 0.3608]], "relaxed_in": "r²SCAN+D4", "starting_structure": "a measured one from the Crystallography Open Database", "before_relaxation": {"space_group": "P4mm", "cell": {"a": 3.899, "c": 4.15}, "sites": [["Pb", "1a", 0, 0, 0], ["Ti", "1b", 0.5, 0.5, 0.4618], ["O", "1b", 0.5, 0.5, 0.887], ["O", "2c", 0.5, 0, 0.385]]}}, "values": {"volume_Å3_per_atom": 12.94, "density_g_per_cm3": 7.78, "formation_energy_eV_per_atom": -2.597, "band_gap_eV": 2.11, "least_direct_gap_eV": 2.93, "magnetic_order": "none"}, "measured": ["Measured at 298 K: a = 3.899 Å and c = 4.150 Å (Yoshiasa et al., Acta Crystallographica B, 2016; COD 2107521). The relaxed volume is 2.6% larger. In the measured cell, the relaxed fractional coordinates put every atom within 0.07 Å of its measured place."], "notes_on_the_results": {"notes": ["Relaxed PbTiO₃: space group P4mm, 5 atoms in the primitive cell, 12.94 Å³ per atom, 7.78 g/cm³", "Neighbours: Pb has 8 O (4 at 2.49 and 4 at 2.80 Å). Ti has 5 O (1 at 1.75 and 4 at 1.97 Å) [TiO₅ square pyramid; 1 more O at 2.61 Å]. O1 has 1 Ti at 1.75 Å and 4 Pb at 2.80 Å. O2 has 2 Ti at 1.97 Å (156° apart) and 2 Pb at 2.49 Å. The shortest Pb–Ti distance is 3.37 Å, Pb–Pb 3.85 Å and Ti–Ti 3.85 Å.", "Formation energy: −2.597 eV per atom, from fcc Pb (space group Fm-3m), ω-Ti (space group P6/mmm; r²SCAN+D4 puts this form 18 meV per atom lower than hcp Ti) and O₂ molecules.", "Magnetism: no moments survive from a start with parallel spins.", "Band gap (r²SCAN+D4): 2.11 eV, indirect, from X to Z. The least direct gap is 2.93 eV, at Z. Spin–orbit coupling, which is left out, may narrow this gap. In our tests on 186 insulators with lead, pooled over methods from PBE and r²SCAN to hybrids and G₀W₀, it took 0.3 eV off the gap in the median, and up to 1.4."]}, "run_times": {"this_calculation": ["r²SCAN+D4 single point, 2 runs (5 atoms): 6 s (588 k-points) and 7 s (150 k-points, spin-polarised) on 4 vCPUs.", "r²SCAN+D4 relaxation (5 atoms, 150 k-points, 9 steps): 7 s on 4 vCPUs (AMD EPYC).", "r²SCAN+D4 single point with band energies, 2 runs (5 atoms, 150 k-points): 3 s (bands at 7 k-points) and 5 s (bands at 91 k-points) on 4 vCPUs (AMD EPYC).", "Together these used 1.9 vCPU-minutes."]}}